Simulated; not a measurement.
{"formula": "VFeNiSi", "space_group": "F-43m", "property": "magnetocrystalline anisotropy and orbital moments", "method": {"name": "r²SCAN with spin–orbit coupling, in the projected form, by second variation, summed by tetrahedra, without the spins' canting", "program": "dft", "known_error": "On 20 ferromagnetic metals in our tests, given their measured structures and orders, it had the measured easy direction for 16 and the anisotropy constant within a factor of two for 10, but another order can reverse its sign. r²SCAN has no unique form for spins that can tilt. On 60 random magnets with small cells, in the DFT code but with smearing, older PAW data and coarser k-meshes, the spin–orbit part in its multicollinear form, which we trust less, differed from the projected form's by a median of 21%, and had the other sign for 6."}, "notes": ["In the calculated order, spins are opposed in half of the Fe–V pairs at 2.45 Å. The real crystal's pattern can be another.", "The anisotropy is for 0 K, and includes the dipolar energy. We haven't tested the orbital moments against measurements.", "The remaining notes are on the crystal's structure and ground state.", "r²SCAN puts the magnetic metals Cr, Fe and Co too low in energy beside many of their compounds, so one that has been made can seem unstable, most of all where that element is among its competing phases.", "r²SCAN can give a metal moments that are too large, or that the real one lacks, and can choose the wrong order."], "caution": "The crystal's structure or ground state is in some doubt; see the notes after the results.", "structure": {"cell": {"a": 5.667}, "sites": [["V", "4a", 0, 0, 0], ["Fe", "4c", 0.25, 0.25, 0.25], ["Ni", "4d", 0.75, 0.75, 0.75], ["Si", "4b", 0.5, 0.5, 0.5]], "relaxed_in": "r²SCAN", "starting_structure": "a calculated one from the Alexandria database"}, "values": {"anisotropy_constant_MJ_per_m3": -0.33, "anisotropy_energy_meV_per_magnetic_atom": -0.047, "easy_plane_at_right_angles_to": "b", "direction_is_clear_of_the_k_point_error": true, "field_that_turns_it_out_of_the_plane_T": 3.9, "spin_magnetisation_T": 0.21, "orbital_moments_μB": {"spins along b": {"V": -0.002, "Fe": 0.022, "Ni": 0.018}, "spins along a": {"V": -0.002, "Fe": 0.02, "Ni": 0.017}}}, "ground_state": {"method": "r²SCAN", "program": "dft", "energy_above_hull_meV_per_atom": 113, "magnetic_order": "ferrimagnetic"}, "notes_on_the_results": {"notes": ["Spin–orbit coupling is added to the collinear state by second variation. In r²SCAN the spin moments within atomic spheres are V 0.68; Fe 1.47 and −2.04; Ni 0.39 and 0.35 μB. The magnetic atoms are taken to be those of V and Fe.", "The spins lie in the plane at right angles to b. Along b they cost 0.047 meV per magnetic atom more, so K = −0.329 MJ/m³, to within about 0.028 from the k-points and how they are summed.", "In meV per magnetic atom, the energy along a less that along b is made of −0.041 from spin–orbit coupling in second variation with smearing, +0.000 from removing the smearing and −0.005 from the dipolar fields between the atoms (without a sample's shape). Half the change in each element's spin–orbit energy is V +0.002, Fe −0.033, Ni −0.011, Si +0.000. That splits what two elements cause together equally between them, and would add up to the first part if second order were exact.", "Orbital moments are means over a site's atoms, projected on orthogonalised (Löwdin) atomic orbitals, in second variation, and positive where parallel to the atom's spin.", "As a magnet it has no easy axis, and so no magnetic hardness.", "The dipolar part is summed over the spin density of the run without spin–orbit coupling. It leaves out each atom's field on itself, taking an atom to be all the points that lie nearest to it. With touching spheres as the atoms, it would be −0.006 meV per magnetic atom, in place of −0.005.", "In its projected form, r²SCAN sees the spin density only along the direction that is being tested, so a tilt of the spins away from that direction has no exchange field. Symmetry lets the spins cant when they lie along some of these directions. The projected form leaves out the energy of that canting, which can exceed the whole anisotropy, and reverse its sign.", "The finest k-mesh has 4,536 points. The directions' energies are summed on it by tetrahedra, which have no smearing but converge more slowly with the k-mesh. The density, the spin and orbital moments and the elements' shares have a Gaussian smearing of 0.1 eV. The PAW data and the cutoff, of 561 eV, are the defaults of the DFT code.", "The remaining notes are on the crystal's structure and ground state.", "The crystal's relaxation moved far from the starting structure.", "The crystal's relaxation began in space group I-4m2 with 4 atoms in the primitive cell, and ended within 0.03 Å of the higher symmetry of space group F-43m.", "In its magnetic order, a distortion shifts atoms by up to 0.01 Å, which is averaged out in the structure that is given."]}, "run_times": {"this_property": ["r²SCAN single point (8 atoms, 567 k-points, spin-polarised): 23 s on 4 vCPUs (Intel Xeon).", "NumPy and SciPy, dipolar sum over the spin density: 3 s on 4 vCPUs (Intel Xeon).", "r²SCAN single point with force-theorem magnetic anisotropy, continued from the converged state (8 atoms, 567 k-points, 4,536-point k-mesh for the non-self-consistent bands, spin-polarised): 3.3 min on 4 vCPUs (Intel Xeon).", "Together these used 15 vCPU-minutes."]}}